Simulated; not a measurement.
{"formula": "Mo2Fe6P3", "space_group": "Pmmn", "property": "orbital make-up of the electronic states", "method": {"name": "r²SCAN, with Löwdin's projections of the states", "program": "our DFT code", "known_error": "In our tests on 61 crystals, our DFT code and VASP agreed within 0.05 eV on a centre and 1 point on a share nine times in ten, but another choice of orbitals often changes a share by 10 to 60% of itself, and typically moves a centre by 0.1 eV, or by 0.3 for an early metal's d and 0.7 for a metal's p."}, "notes": ["Our DFT code projects the states on free atoms' orbitals, made orthogonal by Löwdin's method, and our own script averages over energy, so counts and shares are approximate.", "A shell's centre is the mean energy of the middle 80% of its filled states, over all its element's atoms, and its marks are the means around their 10% and 90% points. Its count includes its share of the bonds, so a formally empty shell has one too.", "Energies are from the Fermi level, and states are counted down to −12 eV, or −17 for Mo 4d and P 3p. A shell may have gaps between its marks, so its centre is a mean and needn't be a level. Weight in a distant band can pull a mark far out, and the centre too.", "Densities of states are of both spins, and are converged to about 5%, except beside narrow peaks and in dips. Those at the Fermi level are averaged over about 0.1 eV, so beside a steep edge they take in its tail.", "The rest of the states lies in shells that aren't named, such as most elements' outer s, or in no orbital, as between the atoms. Most metals' empty p shells aren't projected on, so their neighbours' counts and shares take in part of that weight.", "The remaining notes are on the crystal's structure and ground state.", "r²SCAN puts the magnetic metals Cr, Fe and Co too low in energy beside many of their compounds, so one that has been made can seem unstable, most of all where that element is among its competing phases.", "r²SCAN can give a metal moments that are too large, or that the real one lacks, and can choose the wrong order."], "caution": "The crystal's structure or ground state is in some doubt; see the notes after the results.", "structure": {"origin_choice": 2, "cell": {"a": 3.333, "b": 13.343, "c": 5.961}, "sites": [["Mo", "4e", 0.25, 0.0763, 0.1152], ["Fe", "2a", 0.25, 0.25, 0.7199], ["Fe", "2b", 0.25, 0.75, 0.9382], ["Fe", "4e", 0.25, 0.0412, 0.6259], ["Fe", "4e", 0.25, 0.6526, 0.5499], ["P", "2a", 0.25, 0.25, 0.2955], ["P", "4e", 0.25, 0.6185, 0.1679]], "relaxed_in": "r²SCAN", "starting_structure": "a guess, made by putting other elements into another crystal's structure, and relaxing or resizing it with learned potentials"}, "values": {"filled_shells": {"Mo 4d": {"electrons_per_atom": 5.5, "centre_eV": -3.04, "lower_mark_eV": -6.9, "upper_mark_eV": -0.6}, "Fe 3d": {"electrons_per_atom": 6.8, "centre_eV": -2.83, "lower_mark_eV": -5.3, "upper_mark_eV": -0.8}, "P 3p": {"electrons_per_atom": 3.7, "centre_eV": -5.85, "lower_mark_eV": -7.7, "upper_mark_eV": -2.7}}, "states_at_the_fermi_level_per_eV_per_atom": 0.56, "mean_states_per_eV_per_atom_in_ranges_from_the_fermi_level": {"−1.5 to 0 eV": 0.73, "−0.3 to 0 eV": 0.64, "0 to 0.3 eV": 0.6, "0 to 1.5 eV": 0.83}, "shares_at_the_fermi_level_percent": {"Fe 3d": 61, "Mo 4d": 27, "P 3p": 5, "the rest": 7}, "states_at_the_fermi_level_per_eV_per_atom_of_its_element": {"Mo 4d": 0.83, "Fe 3d": 0.62, "P 3p": 0.11}}, "ground_state": {"method": "r²SCAN", "program": "our DFT code", "energy_above_hull_meV_per_atom": 62, "magnetic_order": "ferromagnetic", "kind_of_order_is_decided_in_this_method": false}, "notes_on_the_results": {"notes": ["Within 1.5 eV of the Fermi level the density of states, per eV and atom and averaged over about 0.1 eV, is highest (1.15) at +1.35 eV. Within 1.5 eV of the Fermi level it is lowest (0.54) at −0.05 eV.", "The remaining notes are on the crystal's structure and ground state.", "The magnetic order is undecided, since the lowest states are too close to rank with confidence."]}, "run_times": {"this_property": ["Our DFT code, r²SCAN single point with density of states (22 atoms, 198 k-points, 1,100-point k-mesh for the density of states, spin-polarised): 4.6 min on 16 vCPUs (Intel Xeon)."]}}